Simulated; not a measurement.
{"formula": "TaCoSn", "space_group": "F-43m", "property": "point defect", "of": {"defect": "Ga on Sn's site"}, "method": {"name": "r²SCAN supercell at one k-point, searched from several starting structures in PBEsol, corrected for its size, and set against HSE06's band edges", "program": "VASP 6.6.1, with our DFT code for the band edges and the permittivity, and pydefect 0.10.1 for the correction", "known_error": "Twenty-four acceptors' levels were 0.26 eV from measured ones on average, and mostly too deep; formation energies were 0.5 eV off for Schottky and Frenkel pairs, nearly all in halides, and a like calculation of neutral oxygen vacancies was 0.8 eV off."}, "notes": ["Charges from +1 to −1 were calculated, in a supercell of 48 atoms whose images lie 10.3 Å apart. There, at one mean-value k-point, away from Γ, VASP relaxed eight defect structures with PBEsol, and then, with r²SCAN, the best at each charge that the defect held. A relaxation stops, often at its first step in the second functional, once it is predicted to gain under 4 meV more in the first or 8 meV in the second, and that gain is counted. One that runs out of steps may have up to 50 meV left. The size correction (after Kumagai and Oba) uses a static permittivity of 29.", "This method can miss carriers that trap themselves on low-spin Co in its oxides, so it may miss one on Co here, and a shallow level may in truth be deep.", "Only the nearest neighbours are listed, so longer bonds may be left out. HSE06 may make the gap of a non-magnetic compound of Co far too wide, as it does pyrite's by over 1 eV, so levels may lie nearer one edge or both than is given. The edges' error also passes into the formation energies of charged states, and of those with a shallow or localised carrier.", "The remaining notes are on the crystal's structure and ground state.", "In an intermetallic compound, boride, carbide or silicide of a transition metal, the gap in r²SCAN can be too wide as well as too narrow."], "caution": "Some of these results are doubtful; see the notes after them.", "structure": {"cell": {"a": 5.919}, "sites": [["Ta", "4a", 0, 0, 0], ["Co", "4c", 0.25, 0.25, 0.25], ["Sn", "4b", 0.5, 0.5, 0.5]], "relaxed_in": "r²SCAN", "starting_structure": "a calculated one from the Materials Cloud three-dimensional crystals database, as copied in the data set Massive Atomic Diversity"}, "values": {"host_band_gap_eV": 1.52, "stable_charges": [0, -1], "transition_levels": [{"charges": "0/-1", "above_valence_band_eV": 0.02, "below_conduction_band_eV": 1.5, "kind": "shallow acceptor"}], "formation_energy_with_fermi_level_at_valence_band_top_eV": {"0": 1.39, "-1": 1.41}, "formation_energy_with_fermi_level_in_mid_gap_eV": 0.65, "growth_for_these_energies": {"favours_the_defect": "most", "chemical_potentials_from_elements_at_0_K_eV": {"Ga": -0.36, "Sn": 0.0}, "in_equilibrium_with": ["elemental Sn", "solid Ta₃Ga₂ from the Materials Project", "solid Co₂TaGa from the Materials Project"]}}, "ground_state": {"method": "r²SCAN", "program": "our DFT code", "energy_above_hull_meV_per_atom": 0, "magnetic_order": "none"}, "notes_on_the_results": {"notes": ["Aligned by the mean electrostatic potential, HSE06's valence-band top lies 0.41 eV below r²SCAN's, and its conduction-band bottom 0.09 eV below r²SCAN's, whose gap is 1.20 eV with the supercell's settings. These values leave out spin–orbit coupling, which narrows the ground state's gap by 0.02 eV. Unless it is said below, a deep level stays put while those edges move, so its depth changes by that edge's shift.", "The level (0/−1) is shallow: no deeper state of its hole was found by a search that began in PBEsol, and a hydrogen-like model with a calculated band mass of 1.4 free-electron masses binds it by roughly 0.022 eV.", "At a charge of −1, it has 4 Co at 2.53 Å and 6 Ta at 2.89 Å, where Sn had 4 Co at 2.56 Å and 6 Ta at 2.96 Å.", "With the Fermi level at the valence-band top, the formation energy is 1.69 eV at a charge of +1. By these runs that charge is never stable, and in a larger cell the defect may not keep it.", "With the Fermi level less than 0.12 eV below the conduction-band bottom its energy is below zero, so it would form until it had pushed the Fermi level back."]}, "run_times": {"this_property": ["Our DFT code, r²SCAN single point (3 atoms, 6×6×6 k-mesh): 5 s on 4 vCPUs (Intel Xeon).", "Our DFT code, HSE06 single point with band energies (3 atoms, 7×7×7 k-mesh, bands at 4 k-points): 23 s on 16 vCPUs (Intel Xeon).", "Our DFT code, r²SCAN single point with band energies (3 atoms, 7×7×7 k-mesh, bands at 4 k-points): 5 s on 4 vCPUs (Intel Xeon).", "Our DFT code, r²SCAN DFPT Γ-point phonons, permittivity and Born charges with their ground state (3 atoms, 7×7×7 k-mesh, further k-points of its own for the field's response): 10 s on 4 vCPUs (Intel Xeon).", "pydefect, finite-size charge corrections, 8 runs: 2 to 4 s each on 4 vCPUs (AMD EPYC), summing to 19 s.", "Its runs, timed or not, include those on the perfect crystal, and any on an element, but not those behind its hull of competing phases."]}}